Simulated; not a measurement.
{"formula": "K3Nb3O6(BO3)2", "space_group": "P31m", "property": "electronic permittivity and Born charges", "method": {"name": "HSE06 perturbation theory, with the ions held, on the structure from r²SCAN", "program": "dft", "known_error": "In our tests of HSE06 on 19 crystals without moments, the electronic permittivity was typically 2% from the measured one, and at worst 35% too low."}, "notes": ["The indices and the reflectance, at normal incidence, hold well below the gap and above the vibrations, and the polarisability is by Clausius and Mossotti's relation. A single permittivity is a mean over directions, and the single index and the reflectance follow from the mean electronic permittivity. The principal indices are listed lowest first, and the birefringence is their spread.", "Tensors have x along a and y in the plane of a and b, and a Born tensor is that of the atom at its site's listed position, with a row for each direction of the field. An element's sites are numbered in the structure's order.", "The structure's stability wasn't tested in HSE06.", "The remaining notes are on the crystal's structure and ground state.", "The gap in r²SCAN is typically 20 to 30% too narrow, by our tests."], "values": {"electronic_permittivity": 3.8, "refractive_index": 1.95, "principal_refractive_indices": [1.941, 1.955, 1.955], "birefringence": 0.014, "reflectance_below_the_gap": 0.104, "electronic_polarisability_Å3_per_formula_unit": 30.6, "electronic_permittivity_tensor": [[3.82, 0, 0], [0, 3.82, 0], [0, 0, 3.77]], "born_charges_e": [{"site": "K", "mean": 1.22, "tensor": [[1.47, 0, 0], [0, 0.97, 0], [0, 0, 1.22]]}, {"site": "Nb", "mean": 7.41, "tensor": [[7.8, 0, 0.36], [0, 6.53, 0], [0.12, 0, 7.89]]}, {"site": "B", "mean": 3.06, "tensor": [[4.32, 0.57, 0], [-0.57, 4.32, 0], [0, 0, 0.54]]}, {"site": "O1", "mean": -2.67, "tensor": [[-1.47, 0, -0.05], [0, -5.29, 0], [-0.14, 0, -1.26]]}, {"site": "O2", "mean": -2.85, "tensor": [[-1.32, 0, -0.33], [0, -1.19, 0], [-0.18, 0, -6.04]]}, {"site": "O3", "mean": -2.57, "tensor": [[-4.84, 0.62, -0.15], [1.12, -1.79, 0.05], [-0.11, 0.05, -1.09]]}]}, "structure": {"cell": {"a": 8.802, "c": 3.954}, "sites": [["K", "3c", 0.4039, 0, 0], ["Nb", "3c", 0.7538, 0, 0.4809], ["B", "2b", "1/3", "2/3", 0.5172], ["O", "3c", 0.1796, 0, 0.5126], ["O", "3c", 0.7379, 0, 0.0157], ["O", "6d", 0.1879, 0.6847, 0.5177]], "relaxed_in": "r²SCAN", "starting_structure": "a calculated one from the Materials Project"}, "ground_state": {"method": "r²SCAN", "program": "dft", "energy_above_hull_meV_per_atom": 0, "magnetic_order": "none"}, "run_times": {"this_property": ["HSE06 single point (20 atoms, 20 k-points): 17 s on 16 vCPUs (AMD EPYC).", "HSE06 DFPT permittivity and Born charges with their ground state (20 atoms, 20 k-points, further k-points of its own for the field's response): 70 s on 16 vCPUs (AMD EPYC).", "Together these used 23 vCPU-minutes."]}}